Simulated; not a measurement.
{"formula": "C16H12Ag2N8", "space_group": "P-1", "property": "vacancy", "of": {"defect": "N vacancy", "site": ["N", "2i", 0.2934, 0.5376, 0.6007], "charge": 0}, "method": {"name": "r²SCAN+rVV10 supercell, relaxed in a fixed cell", "program": "dft", "known_error": "In 25 pure metals the vacancy's energy was 0.3 eV from the measured one on average and up to 1.1 eV off, and five vacancies other than O's in compounds with a gap were 0.2 to 1.1 eV too low; no alloy or metallic compound was checked, and of magnetic compounds only two oxides, whose O vacancies were 0.3 and 0.9 eV too high."}, "notes": ["It is in a supercell of 114 atoms that repeats every 10.7 Å.", "In the compound the chemical potential of N is at most its element's, and wherever it is lower, the vacancy costs less by as much.", "Only the neutral defect was calculated, though in a crystal with a gap a charged one may cost less.", "An element's sites are numbered in the order in which the structure lists them.", "The remaining notes are on the crystal's structure and ground state.", "The gap in r²SCAN+rVV10 is typically 20 to 30% too narrow, by our tests."], "values": {"formation_energy_with_its_atom_put_in_its_element_eV": 1.59, "the_same_with_no_atom_moved_eV": 5.62, "element_as": "N₂ molecules", "change_of_net_moment_muB": 1.0}, "structure": {"cell": {"a": 7.077, "b": 8.074, "c": 8.192, "alpha": 88.59, "beta": 71.57, "gamma": 72.58}, "sites": [["Ag", "2i", 0.0347, 0.3822, 0.2099], ["C", "2i", 0.1969, 0.8168, 0.4811], ["C", "2i", 0.2298, 0.9724, 0.0146], ["C", "2i", 0.2762, 0.6655, 0.0066], ["C", "2i", 0.3437, 0.805, 0.9361], ["C", "2i", 0.3556, 0.6498, 0.4893], ["C", "2i", 0.3613, 0.2597, 0.7294], ["C", "2i", 0.434, 0.3876, 0.6122], ["C", "2i", 0.4814, 0.2183, 0.2117], ["N", "2i", 0.1338, 0.1115, 0.0794], ["N", "2i", 0.2147, 0.5534, 0.0705], ["N", "2i", 0.2934, 0.5376, 0.6007], ["N", "2i", 0.335, 0.2348, 0.3336], ["H", "2i", 0.0402, 0.803, 0.5249], ["H", "2i", 0.1986, 0.92, 0.5646], ["H", "2i", 0.1909, 0.2992, 0.7783], ["H", "2i", 0.2287, 0.8607, 0.351], ["H", "2i", 0.4183, 0.2487, 0.8399], ["H", "2i", 0.4193, 0.1307, 0.661]], "relaxed_in": "r²SCAN+rVV10", "starting_structure": "a measured one from the Crystallography Open Database"}, "ground_state": {"method": "r²SCAN+rVV10", "program": "dft", "energy_above_hull_meV_per_atom": 315, "magnetic_order": "none"}, "notes_on_the_results": {"notes": ["Of the sites that DFT relaxed, the cheapest is N3.", "Relaxing moves the nearest atoms: 2 C by 0.08 to 0.46 Å inwards. The distances that shorten by 0.4 Å or more, to under 3.6 Å, are 1 C–C from 2.31 to 1.37 Å, 1 Ag–Ag from 3.98 to 3.41 Å, 1 Ag–N from 3.26 to 2.80 Å, 1 Ag–C from 3.86 to 3.24 Å, 1 Ag–H from 3.31 to 2.69 Å, 2 C–C from 2.70 to 2.25 Å and 27 more, which may include new bonds. Further out, 1 Ag, 1 C and 6 H move by 0.6 to 1.6 Å.", "The crystal's gap in r²SCAN+rVV10 is 2.71 eV, and the vacancy leaves 1.0 empty states in it, about 1.6 eV above the valence band. Its filled levels lie in the valence band or near it, so any electrons that it frees lie that low, which doesn't rule out a deep donor.", "A learned potential (PET-OMat) finds the crystal itself ready to distort, which may be its own error, so DFT started from the undistorted crystal. Other minima weren't looked for, and one may be lower. Also relaxed: N2, 0.99 eV higher (its largest move is Ag's 0.73 Å and its shortest new contact is Ag–C at 2.11 Å); N4, 1.09 eV higher (its largest move is Ag's 0.77 Å and its shortest new contact is Ag–C at 2.07 Å); N1, 1.14 eV higher (its largest move is Ag's 0.71 Å, its shortest new contact is Ag–C at 2.09 Å and its highest filled level lies about 0.4 eV above the valence band).", "The remaining notes are on the crystal's structure and ground state.", "Its volume ends 8% smaller and its cell's c ends 6% shorter than in the measured structure from which it began. The calculation leaves out thermal and zero-point expansion."]}, "run_times": {"this_property": ["The learned potential PET-OMat, relaxations of a supercell with a vacancy (113 atoms, 4 defect positions): 3.1 min on 16 vCPUs (AMD EPYC).", "r²SCAN+rVV10 relaxation in a fixed cell, 9 runs (8 k-points): from 53 s (113 atoms, 11 steps) to 2.0 min (113 atoms, spin-polarised, 14 steps) on 16 vCPUs (AMD EPYC), summing to 12 min.", "r²SCAN+rVV10 single point, 13 runs: from 9 s (38 atoms, 24 k-points) to 66 s (113 atoms, 18 k-points, spin-polarised) on 16 vCPUs (AMD EPYC), summing to 7.5 min.", "Together these used 6.1 vCPU-hours.", "Its runs, timed or not, include those on the perfect crystal, but not any shared ones behind its element's energy."]}}